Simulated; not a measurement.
{"formula": "HfTiAs2", "space_group": "P-3m1", "property": "plasma frequency and Fermi velocity", "method": {"name": "r²SCAN", "program": "The DFT code and BoltzTraP2 26.3.1", "known_error": "In our tests on 28 metals, its plasma frequencies missed the measured ones by 13% in the median and were mostly too high, most of all in the magnets Fe and FeSn, at 1.7 and 2.6 times the measured."}, "notes": ["BoltzTraP2 interpolated the bands from 316 irreducible k-points. The sums over the Fermi surface are at 300 K, without spin–orbit coupling. The plasma frequency is Drude's, unscreened. All electrons are taken to have one mean free path λ, which isn't calculated. Correlations that make electrons heavier are left out."], "values": {"plasma_frequency_eV": 3.48, "rms_fermi_velocity_1e5_m_per_s": 3.67, "resistivity_times_mean_free_path_1e-16_ohm_m2": 15.8, "lowest_plasma_frequency_eV": 3.01, "highest_plasma_frequency_eV": 4.28, "resistivity_times_mean_free_path_along_best_axis_1e-16_ohm_m2": 11.3, "resistivity_times_mean_free_path_along_worst_axis_1e-16_ohm_m2": 19.7}, "structure": {"cell": {"a": 3.747, "c": 6.236}, "sites": [["Hf", "1a", 0, 0, 0], ["Ti", "1b", 0, 0, 0.5], ["As", "2d", "1/3", "2/3", 0.262]], "relaxed_in": "r²SCAN", "starting_structure": "a calculated one from the Alexandria database"}, "ground_state": {"method": "r²SCAN", "program": "dft", "energy_above_hull_meV_per_atom": 22, "magnetic_order": "none"}, "notes_on_the_results": {"notes": ["The plasma frequency is 3.01 eV in the ab plane and 4.28 along c, with a root mean square of 3.48. On their own k-mesh, these sums have 0.65 states per eV and atom at the Fermi level.", "The resistivity times λ is 19.7 × 10⁻¹⁶ Ω m² in the ab plane and 11.3 along c, with a harmonic mean of 15.8.", "The remaining notes are on the crystal's structure and ground state.", "The crystal lies 22 meV per atom above another structure of this formula, one from OQMD in space group P6_3mc."]}, "run_times": {"this_property": ["r²SCAN single point with band energies, 3 runs (4 atoms, 756 k-points): from 16 s (bands at 119 k-points) to 21 s (bands at 316 k-points) on 4 vCPUs (Intel Xeon), summing to 56 s.", "BoltzTraP2, band interpolation and Boltzmann transport, 2 runs (4 atoms, 7 bands): 6 s (119 irreducible k-points) and 7 s (316 irreducible k-points) on 4 vCPUs (AMD EPYC).", "Together these used 4.6 vCPU-minutes."]}}